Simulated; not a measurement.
{"formula": "Co2Si", "space_group": "Pnma", "property": "relaxed structure and ground state", "method": {"name": "B3LYP", "program": "dft", "in_general": "The crystal is relaxed with density functional theory in a plane-wave PAW code, using B3LYP, a hybrid functional that was fitted to molecules, with a fifth of exact exchange, with spin. DFT starts from a learned potential's guess (PET-MAD or PET-OMat) where that lies near the starting structure, and from the starting structure too where the guess goes far. A few collinear magnetic orders are tried wherever a moment survives, and the relaxation keeps the starting symmetry unless such an order lowers it. All this is at 0 K, for perfectly ordered crystals, without zero-point energy, spin–orbit coupling, a Hubbard U or long-range dispersion forces. Here r²SCAN relaxes each crystal first and searches its magnetic orders. B3LYP then relaxes it again on a coarser k-mesh, and its energy is corrected to the usual mesh by the change that r²SCAN shows between the two. In HSE06, where we tested it, that leaves an error of about 2 meV per atom in an insulator, and up to 20 in a metal. Where both functionals give a crystal no moments and a gap of over 0.15 eV, and r²SCAN shows that the coarser mesh displaces its structure, that is corrected in the same way.", "caveats": ["The hcp Co that was compared keeps the crystal's symmetry. In our tests in HSE06, a state of its d orbitals with lower symmetry lay up to 0.11 eV per atom below that, though still above fcc Co."]}, "notes": ["The hcp Co that was compared keeps the crystal's symmetry. In our tests in HSE06, a state of its d orbitals with lower symmetry lay up to 0.11 eV per atom below that, though still above fcc Co."], "caution": "Some of these results are doubtful; see the notes after them.", "values": {"volume_Å3_per_atom": 11.19, "density_g_per_cm3": 7.22, "formation_energy_eV_per_atom": -0.076, "band_gap_eV": 0.0, "magnetic_order": "antiferromagnetic", "net_spin_moment_μB_per_formula_unit": 0.0, "largest_atomic_spin_moment_μB": 1.44}, "structure": {"cell": {"a": 4.939, "b": 3.773, "c": 7.203}, "sites": [["Co", "4c", 0.0404, 0.25, 0.221], ["Co", "4c", 0.1738, 0.25, 0.5575], ["Si", "4c", 0.2111, 0.25, 0.8874]], "relaxed_in": "B3LYP", "starting_structure": "a measured one from the Crystallography Open Database", "before_relaxation": {"space_group": "Pnma", "cell": {"a": 4.918, "b": 3.738, "c": 7.109}, "sites": [["Co", "4c", 0.038, 0.25, 0.218], ["Co", "4c", 0.174, 0.25, 0.562], ["Si", "4c", 0.202, 0.25, 0.889]]}}, "measured": ["Measured at an unlisted temperature: a = 4.918 Å, b = 3.738 Å and c = 7.109 Å (Wyckoff, Crystal Structures, volume 1, 1963; COD 9009209). The relaxed volume is 2.7% larger. In the measured cell, the relaxed fractional coordinates put every atom within 0.05 Å of its measured place."], "notes_on_the_results": {"notes": ["Relaxed Co₂Si: space group Pnma, 12 atoms in the primitive cell, 11.19 Å³ per atom, 7.22 g/cm³", "Neighbours: Co1 has 5 Si (2 at 2.39 and 3 at 2.55 Å) and 8 Co at 2.50 to 2.70 Å. Co2 has 5 Si (3 at 2.32, 1 at 2.38 and 1 at 2.68 Å) and 8 Co at 2.51 to 2.70 Å. Si has 10 Co at 2.32 to 2.68 Å. The shortest Si–Si distance is 3.16 Å.", "Formation energy: −0.076 eV per atom, from ferromagnetic fcc Co (space group Fm-3m; B3LYP puts this form 191 meV per atom lower than hcp Co) and Si (space group Fd-3m).", "Magnetism: antiferromagnetic, with no net moment. Spins are parallel out to 2.51 Å, and opposed in half of the Co1–Co2 pairs at 2.63 Å and in half of the Co2–Co2 pairs at 2.68 Å. The spins form (011) layers 1.0 to 1.3 Å apart, three up and three down. The moments within atomic spheres, whose radii are about 0.4 of each atom's shortest bond and so grow with it, are Co1 ±1.44, Co2 ±1.06 μB. r²SCAN puts a state with other moments lower, but this is the lowest that B3LYP reached. B3LYP didn't give both parallel and opposed spins in states that can be compared, so no energy between orders is given. In r²SCAN itself, the best order with opposed spins lies 16.0 meV per Co above parallel spins.", "A second start, with a U on the open shells, didn't converge in at least one of the states that were compared. So a lower state may have been missed, which can lie 0.2 eV per atom below this one.", "This order strains the crystal by up to 0.5% and shifts atoms by up to 0.03 Å, which is averaged out in the structure above.", "B3LYP began from the starting structure, and ran on a coarser k-mesh. r²SCAN makes this crystal a metal, unlike B3LYP, so it can't correct the energy for that mesh, which may leave it off by a few meV per atom.", "r²SCAN had relaxed the crystal to 10.44 Å³ per atom.", "The first relaxation, in r²SCAN, ended with no gap, so B3LYP was also started from the starting structure. That start ended 4 meV per atom lower. The second one's result is given.", "Band gap (B3LYP): none, as the valence and conduction bands overlap, by at least 0.45 eV."]}, "run_times": {"this_calculation": ["r²SCAN single point, 21 runs: from 7 s (12 atoms, 240 k-points, light settings) to 2.3 min (24 atoms, 360 k-points, spin-polarised) on 4 vCPUs, summing to 11 min.", "r²SCAN single point, 18 runs (spin-polarised): from 6 s (24 atoms, 54 k-points) to 40 s (24 atoms, 336 k-points) on 16 vCPUs, summing to 5.4 min.", "r²SCAN relaxation, 2 runs (spin-polarised): 15 s (12 atoms, 320 k-points, 7 steps) and 24 s (24 atoms, 150 k-points, 6 steps) on 16 vCPUs (AMD EPYC).", "r²SCAN relaxation (24 atoms, 160 k-points, spin-polarised, 6 steps): 5 s on one H100 GPU.", "r²SCAN relaxation (12 atoms, 320 k-points, 6 steps): 25 s on 4 vCPUs (Intel Xeon 6975P-C).", "r²SCAN single point, 9 runs (spin-polarised, light settings): from 12 s (12 atoms, 240 k-points) to 2.0 min (24 atoms, 128 k-points) on 16 vCPUs, summing to 8.0 min.", "r²SCAN single point, 7 runs (spin-polarised, light settings): from 44 s (12 atoms, 240 k-points) to 4.1 min (24 atoms, 120 k-points) on 4 vCPUs, summing to 11 min.", "r²SCAN single point (24 atoms, 144 k-points, spin-polarised, light settings): 2.1 min on one H100 GPU.", "r²SCAN relaxation (12 atoms, 320 k-points, spin-polarised, 8 steps): 34 min on 4 vCPUs (Intel Xeon 6975P-C).", "r²SCAN relaxation (12 atoms, 320 k-points, spin-polarised, 7 steps): 11 min on 16 vCPUs (AMD EPYC).", "B3LYP single point, 8 runs (spin-polarised): from 4.9 min (12 atoms, 108 k-points) to 50 min (24 atoms, 60 k-points) on 16 vCPUs, summing to 2.1 h.", "B3LYP single point, 2 runs (24 atoms, 54 k-points, spin-polarised): 17 to 32 min each on 32 vCPUs (AMD EPYC).", "B3LYP single point, 2 runs (24 atoms, spin-polarised): 81 s (54 k-points) and 86 s (48 k-points) on 32 vCPUs (AMD EPYC).", "B3LYP relaxation, 2 runs (24 atoms, spin-polarised): 4.4 min (54 k-points, 10 steps) and 7.8 min (48 k-points, 7 steps) on 32 vCPUs.", "B3LYP relaxation, 2 runs (12 atoms, spin-polarised): 18 min (96 k-points, 8 steps) and 25 min (108 k-points, 7 steps) on 16 vCPUs (AMD EPYC).", "B3LYP relaxation (24 atoms, 54 k-points, spin-polarised, 7 steps): 54 min on 32 vCPUs (AMD EPYC).", "B3LYP single point, with its SCF unconverged, 4 runs (24 atoms, spin-polarised): from 3.9 min (54 k-points) to 9.9 min (48 k-points) on 32 vCPUs, summing to 26 min.", "B3LYP single point, with its SCF unconverged, 4 runs (spin-polarised): from 85 s (12 atoms, 96 k-points) to 9.2 min (24 atoms, 60 k-points) on 16 vCPUs, summing to 21 min.", "r²SCAN single point with band energies (24 atoms, 336 k-points, bands at 256 k-points, spin-polarised): 78 s on 16 vCPUs (Intel Xeon).", "Together these used 137 vCPU-hours and 2.2 min of an H100."]}}